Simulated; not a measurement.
{"step": "MoH2Cp2* → MoH2(Cp)* + (Cp)*", "covered_by": "Cl*, 10 in the cell, or 6.1 a nm²", "abbreviations": {"Cp": "cyclopentadienyl, C5H5"}, "face": "tetragonal MoSi₂(112)", "about": "Part of a network of reactions for the thermal atomic layer deposition of MoSi2 on itself. The slab was cut from the crystal at rev-vdW-DF2's lattice (a = 3.215, c = 7.867 Å), and is 8.3 Å thick, with its lowest 57% of atoms held and Si outermost. In rev-vdW-DF2 it had the lowest surface energy of 19 endings of 9 low-index faces that aren't polar, each in its smallest cell, at chemical potentials midway between those of the film's equilibria with its two neighbouring solids. In rev-vdW-DF2's tests of this slab with Cl, CO and an adatom, a finer k-mesh than the energies' moved an energy of adsorption by up to 0.02 eV (1.8%), a wider cell (where the site was the same) by 0.03 eV (2.3%), and more held layers by 0.09 eV (7.4%), where the percentages are of those energies' mean size. Its outer atoms shift off their symmetric places, in patterns that lie within 0.02 eV a cell of one another. The film is taken to be this form of the crystal, though it may grow in another, or be amorphous.", "method": "Plane-wave PAW DFT in our DFT code. rev-vdW-DF2 made the structures and vibrations, from starts that learned potentials proposed, and r²SCAN+rVV10, optB88-vdW and RPBE are single points on those structures. optB88-vdW is close kin to rev-vdW-DF2, so their agreement shows little. RPBE has no dispersion, so it binds large fragments too weakly, to the slab and to each other. A star marks what is adsorbed. Energies are electronic, with no zero-point energy unless they say so. PET-MAD ran with D3 dispersion. The slab is Mo32Si80, with its lowest 64 atoms held, in a cell of 1.65 nm² by 27.5 Å, with a dipole correction. Its k-mesh is 2×2 shifted for structures and 2×2 shifted for energies, which are extrapolated from a Gaussian smearing of 0.2 eV. Each energy had a search for lower electronic states. rev-vdW-DF2's also tested for a magnet, and the other methods have spin only where it found one. In a bond or a structure the slab's atoms are marked (s) and the layer's (l), and z is from the slab's highest atom under the layer alone. Atoms count as bonded within 1.22 times the sum of their covalent radii plus 0.1 Å, and hollows of different stacking aren't told apart. Wavenumbers are with the slab held still, so by the reduced mass the stretch of a bond to one of its atoms is too low, by up to about half where that atom is much the lighter. The layer is held still too, so the stretch of a heavy atom's bond to one of its light atoms can be several times too low. The layer's copies are spectators, and whatever the equation names is added to them. Every structure has that same count, which stay whole on the slab but are arranged anew, and its energy is taken against the layer alone, as its own search arranged it, which needn't be the lowest way. What is added can squeeze the spectators into the rest of a small cell, which can cost more than on a wide face at this coverage. Only a metal atom that is added, bare or in a complex, may bond to spectators, and not if one of its ligands is their like. Any other bond to one counts as another species, and so as another step. Whether such a layer would form, or last at a process's temperature, isn't tested here. Each reactant and product is at its lowest found, in a cell of its own with the whole layer. But MoH2Cp2* was sought by landing the free molecule, so a lower form may lie behind a barrier. A path may pass through such a form, and the values still count from the given one.", "the_layer_alone_in_rev-vdW-DF2": {"copies_by_their_bonds": {"Cl to 1 Si": 8, "Cl to 1 Mo and 1 Si": 2}, "it_rebuilds_the_face": "It moves atoms of the slab by up to about 1.4 Å."}, "search": "The learned potential PET-MAD began 32 scans, tried tops in 80 further arrangements of the spectators, and refined the lowest. DFT tried 2 of its lowest paths, and a lower one may exist. Moves between sites, of the spectators too, are taken to be faster than the step.", "known_errors": ["Against 15 barriers of small molecules on Ru, Rh, Ir and NiAl, derived from measurements (three are those of functionals that match molecular beams, one of them RPBE), the mean absolute error was 0.41 eV (46% of the mean size) in rev-vdW-DF2, 0.50 (55%) in r²SCAN+rVV10, 0.35 (39%) in optB88-vdW and 0.16 (18%) in RPBE. On average rev-vdW-DF2 put the 7 from the gas 0.56 eV (77%) too low, the 5 splittings on the surface 0.29 eV (31%) too low and the 3 recombinations 0.28 eV (22%) too high. In rev-vdW-DF2, 29 differences between them of over 0.2 eV (0.87 on average) were 58% off, and 86% had the right sign. So rev-vdW-DF2 missed our pass mark (0.2 eV and 25%, with differences under 50% off and 85% right in sign). RPBE met it. Trends between faces are barely tested. No measured case had a halogen, a precursor or a large ligand, or was on Mo or a silicide.", "In all 26 whole reactions that were checked against tabulated enthalpies (of metal halides, carbonyls and RuO₄), all four methods put the way from the gaseous precursor to the film too far uphill, by a mean 1.6 to 1.9 eV a molecule (47% to 57% of the mean size). Their spread doesn't show this error, and how it's shared among the steps is unknown.", "That check is of clean faces. Among spectators only two values were checked, water's binding among O on Ru and CO's barrier to burning among O on Rh (with 0.44 of a layer, against the measured 0.5), and the mean absolute error was 0.18 eV (20% of the mean size) in rev-vdW-DF2, 0.33 (37%) in r²SCAN+rVV10, 0.18 (21%) in optB88-vdW and 0.27 (30%) in RPBE. These are too few for a pass.", "A lower arrangement may exist. A fragment that is no step's reactant has seldom had such a start.", "Of 161 random states and tops on covered faces, a search twice as long from another seed found one lower by over 0.1 eV for 29 (18%), by 1.12 eV at most, and only a higher one for 25. It found one for 1 of the 2 that had none.", "In 14 random cases with no spin in the narrower cells, VASP's r²SCAN+rVV10 gave the saddles' heights over their two ends within 0.008 eV of this program's on average (1.0% of their mean size), and 0.04 eV at worst."], "outcome": "The top is a saddle that was converged on DFT's forces, with a negative curvature along its mode. DFT relaxations from its two sides gave the structures before and after it. Those could stop at 0.05 eV/Å, so either may be a shelf and no true minimum. It's the highest point of a path of several stages, not all of which DFT followed.", "top_above_the_reactants_eV": {"covered": {"rev-vdW-DF2": 2.75, "r²SCAN+rVV10": 2.78, "optB88-vdW": 2.65, "RPBE": 4.59, "range": "1.94 eV, 61% of their mean size (0.13 eV without RPBE)"}, "clean": {"rev-vdW-DF2": 1.19, "r²SCAN+rVV10": 1.26, "optB88-vdW": 1.18, "RPBE": 1.19}}, "top_above_the_free_molecule_eV": {"covered": {"rev-vdW-DF2": 1.84, "r²SCAN+rVV10": 1.75, "optB88-vdW": 1.55, "RPBE": 4.45, "range": "2.90 eV, 121% of their mean size (0.29 eV without RPBE)", "signs": "agree"}, "clean": {"rev-vdW-DF2": -0.15, "r²SCAN+rVV10": -0.2, "optB88-vdW": -0.23, "RPBE": 1.09}}, "rise_of_the_top_from_the_clean_face_eV": {"rev-vdW-DF2": 1.99, "r²SCAN+rVV10": 1.95, "optB88-vdW": 1.78, "RPBE": 3.36, "range": "1.58 eV, 70% of their mean size (0.21 eV without RPBE)", "signs": "agree"}, "entrance": "PET-MAD pressed the molecule through the layer onto the slab and lifted it off in several ways, and DFT relaxed only the highest point of the lowest one or two, with the height of its centre held and springs that keep its bonds from stretching far, which can raise it. A point whose layer then moved by over 0.8 Å is passed over, so the easiest way in may be lower. It lay 2.7 Å from the slab, and at 0.05 eV against the free molecule in rev-vdW-DF2. So no clear barrier over the gas was seen, but the potential may hide one further in. In rev-vdW-DF2 it takes 0.6 eV/Å to hold it there, so it's on a steep slope, and the top lies elsewhere. The layer moved by up to 0.5 Å in that relaxation, so a point further in may lie higher.", "rates": {"about": "By transition-state theory, at kT/h over the highest in free energy of the top and the two sides, with no tunnelling, diffusion or count of equivalent paths. Where two fragments meet, a constant is per site, and is to be multiplied by both coverages. The adsorbate's atoms vibrate harmonically on a rigid slab, with imaginary modes and those under 50 cm⁻¹ raised to that, which understates the entropy of what is loosely bound. They leave out the layer's own vibrations and the entropy of its arrangements. The products apart have no energy here, so no rise to them is counted.", "°C": [200, 300, 400], "forward": {"rev-vdW-DF2_zero_point_change_to_the_top_eV": -0.09, "rev-vdW-DF2_prefactor_over_the_top_at_300_°C_per_s": "2.5e+12", "log10_rate_constant_per_s": {"rev-vdW-DF2": [-16.0, -11.0, -7.5], "r²SCAN+rVV10": [-16.3, -11.2, -7.7], "optB88-vdW": [-15.0, -10.2, -6.8], "RPBE": [-35.6, -27.2, -21.2], "range": [20.6, 17.0, 14.4], "range_without_RPBE": [1.3, 1.0, 0.9]}}, "from_the_gas": {"about": "Of an ideal gas that is trapped at every collision, and then either leaves or takes this step, on 15 sites a nm². It assumes a free way to where the path begins, which may be a ready hole in the layer, so the real chance may be orders of magnitude lower.", "collisions_per_site_and_s_at_10_Pa": [5300.0, 4900.0, 4500.0], "log10_chance_per_collision_if_the_way_in_is_free": {"rev-vdW-DF2": [-24.4, -20.9, -18.3], "r²SCAN+rVV10": [-23.4, -20.0, -17.6], "optB88-vdW": [-21.3, -18.3, -16.2], "RPBE": [-52.2, -43.8, -37.8], "range": [30.9, 25.5, 21.6], "range_without_RPBE": [3.1, 2.6, 2.1]}}}, "in_rev-vdW-DF2": {"apart": {"MoH2Cp2*": "it lies clear of the slab"}, "along_the_path": {"before": {"eV_against_the_top_on_the_structures_mesh": -1.06, "parting_Mo1–C18_Å": 2.36, "bonded": "Mo to 1 Mo and 2 Si; H to 1 Si"}, "top": {"eV_against_the_top_on_the_structures_mesh": 0.0, "parting_Mo1–C18_Å": 2.98, "bonded": "Mo to 1 Mo and 2 Si; C to 1 Si; H to 1 Si"}, "after": {"eV_against_the_top_on_the_structures_mesh": -1.17, "parting_Mo1–C18_Å": 3.76, "bonded": "Mo to 1 Mo and 3 Si; C to 1 Si; H to 1 Si (×2)"}}, "at_the_top": {"bonds_to_the_slab_Å": {"Mo1–Si(s)": [2.41, 2.57], "Mo1–Mo(s)": [2.94], "C18–Si(s)": [2.06], "H23–Si(s)": [1.71]}, "own_bonds_Å": {"Mo1–C2": 2.33, "Mo1–C4": 2.38, "C2–C4": 1.43, "Mo1–C6": 2.37, "C4–C6": 1.43, "Mo1–C8": 2.33, "C6–C8": 1.43, "Mo1–C10": 2.32, "C2–C10": 1.43, "C8–C10": 1.42, "C12–C14": 1.46, "C14–C16": 1.36, "C16–C18": 1.5, "C12–C20": 1.36, "C18–C20": 1.49, "Mo1–H22": 1.69, "Mo1–H23": 1.79}, "bader_charge_e": -0.42, "bader_charges_e": {"Mo1": 0.9, "C2": -0.11, "C4": -0.14, "C6": -0.13, "C8": -0.13, "C10": -0.12, "C12": -0.04, "C14": -0.04, "C16": -0.05, "C18": -0.54, "C20": -0.05}, "work_function_eV": {"the_layer_alone": 5.62, "with_it": 4.87}, "wavenumbers_cm-1": "173i 47 59 72 81 91 127 144 154 165 178 186 304 338 358 507 532 540 571 591 666 692 706 721 768 790 796 805 823 827 843 864 887 900 903 919 936 971 997 1005 1012 1048 1054 1071 1105 1115 1131 1151 1243 1265 1345 1359 1361 1406 1418 1452 1543 1580 1879 2843 3105 3118 3128 3144 3145 3152 3162 3169 3199", "to_the_nearest_spectators_Å": ["H7–Cl(l) 2.45", "H17–Cl(l) 2.53", "H19–Cl(l) 2.59"], "structure_Å": "Mo1 0.00 0.00 0.75; C2 1.24 0.19 2.71; H3 1.71 -0.68 3.17; C4 1.84 1.09 1.79; H5 2.87 1.04 1.44; C6 0.88 2.09 1.46; H7 1.02 2.95 0.82; C8 -0.32 1.81 2.20; H9 -1.24 2.38 2.15; C10 -0.09 0.65 2.98; H11 -0.83 0.14 3.59; C12 -2.62 -1.49 3.80; H13 -3.26 -1.07 4.57; C14 -1.36 -2.19 4.04; H15 -0.94 -2.39 5.02; C16 -0.82 -2.56 2.85; H17 0.08 -3.14 2.69; C18 -1.77 -2.17 1.76; H19 -2.14 -3.13 1.33; C20 -2.88 -1.47 2.46; H21 -3.75 -1.05 1.98; H22 0.87 -1.42 1.05; H23 -1.76 0.09 0.45; Mo(s) 0.29 1.08 -1.97; Si(s) 1.08 -1.34 -1.16; Si(s) -1.65 -1.49 -0.18; Cl(l) 2.41 4.90 0.33; Cl(l) 2.05 -4.05 1.39; Cl(l) -4.61 -3.88 1.38"}}, "notes": ["MoH2Cp2* is bound differently on the clean face (Mo to 1 Si; H to 1 Si), so the two faces' values are of unlike states.", "On the clean face, the reactants are still whole on both sides of the saddle, so it only changes how they're bound. "], "doubts": ["Some of these results are doubtful; see the notes after them."], "notes_on_the_results": {"doubts": ["MoH2Cp2*, with the layer, moves an atom of the slab by about 1.35 Å, so it doesn't simply lie on the face as that was cut.", "MoH2Cp2* has no bond to the surface, but a Bader charge of +0.47 e in rev-vdW-DF2. The energy of such a transfer of charge depends on the cell's area, and these functionals tend to overstate it.", "In rev-vdW-DF2 1 of 4 starts of MoH2Cp2* on the clean face didn't stay as they were. The lowest of those became MoHCp2* + H*, 0.60 eV below the given state, which may be short-lived.", "The top, with the layer, moves an atom of the slab by about 1.3 Å, so it doesn't simply lie on the face as that was cut."]}, "run_times": ["a search for a fragment's layers with the learned potential PET-MAD (136 atoms): 4,446 s on 16 vCPUs (AMD EPYC).", "anneals by molecular dynamics, and relaxations with a learned potential, and not DFT (122 atoms): 77 s on one shared H100.", "relaxations with a learned potential, and not DFT (122 atoms): 1 s on one shared H100.", "rev-vdW-DF2 relaxation of a slab in our DFT code, 5 runs (122 atoms): 123 to 179 s each on 16 vCPUs (AMD EPYC, Intel Xeon).", "rev-vdW-DF2 single point on a slab in our DFT code, with a search for lower electronic states, 4 runs (122 to 145 atoms): 42 to 448 s each on 16 vCPUs (AMD EPYC, Intel Xeon).", "a search for a fragment's poses with the learned potential PET-MAD (135 atoms): 1,533 s on 16 vCPUs (AMD EPYC).", "a search for a step's saddles with the learned potential PET-MAD, 2 runs (135 to 145 atoms): 5,154 to 5,250 s each on 16 vCPUs (Intel Xeon).", "a search for a fragment's poses among spectators with the learned potential PET-MAD (145 atoms): 2,594 s on 16 vCPUs (AMD EPYC).", "rev-vdW-DF2 search for a saddle and its ends in our DFT code, with the learned potential PET-MAD choosing the steps, 2 runs (145 atoms): 1,146 to 10,205 s each on 16 vCPUs (AMD EPYC, Intel Xeon).", "r²SCAN+rVV10 single point on a slab in our DFT code, with a search for lower electronic states, 2 runs (122 to 145 atoms): 139 to 146 s each on 16 vCPUs (AMD EPYC).", "optB88-vdW single point on a slab in our DFT code, with a search for lower electronic states, 2 runs (122 to 145 atoms): 52 to 67 s each on 16 vCPUs (AMD EPYC).", "RPBE single point on a slab in our DFT code, with a search for lower electronic states, 2 runs (122 to 145 atoms): 33 to 41 s each on 16 vCPUs (AMD EPYC).", "rev-vdW-DF2 relaxation of a held top in our DFT code, with the learned potential PET-MAD choosing the steps (145 atoms): 197 s on 16 vCPUs (Intel Xeon).", "rev-vdW-DF2 force constants of an adsorbate by finite differences in our DFT code, 4 runs (145 atoms): 781 to 1,271 s each on 16 vCPUs (AMD EPYC, Intel Xeon)."]}